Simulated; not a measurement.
{"formula": "Sc4Fe3Ga16", "space_group": "P4/mmm", "property": "relaxed structure and formation energy", "method": {"name": "r²SCAN", "program": "dft", "known_error": "On magnetic metals in our tests, it missed measured formation enthalpies by 0.08 eV per atom and volumes by 2% on average. Its competing phases and elements may have used any of our builds. Put on one zero, their energies agreed within 0.13 meV per atom in nine of ten, but about one magnetic run in fifty ended in another state."}, "notes": ["A learned potential took the relaxation's first steps, and DFT finished it. No distortion of lower symmetry was looked for, except any that an order of spins or orbitals brings, so the crystal may be unstable against one.", "The hull is built from a list of measured and predicted phases of these elements, in the same method. Most of those were relaxed by a learned potential and then loosely by DFT, which in a few left the potential's cell as it was.", "In our tests the cohesive energies of 22 transition metals missed by 0.4 eV per atom on average, and a compound carries its elements' errors in proportion.", "The states at the Fermi level are averaged over about 0.1 eV.", "A label such as Fe1 counts that element's sites, in the structure's order.", "The formation energy is relative to hcp Sc (ferromagnetic in r²SCAN, unlike the real metal; the moments lower that metal by about 40 meV per Sc atom), ferromagnetic bcc Fe and α-Ga.", "Our list of phases has no other structure of this formula, so none was compared.", "r²SCAN puts the magnetic metals Cr, Fe and Co too low in energy beside many of their compounds, so one that has been made can seem unstable, most of all where that element is among its competing phases. In our tests, the formation energies of CoSb, Co₂P, Zr₂Co, HfCo₂, FeGe, FeSi and Cr₃Si lay about 0.1 to 0.2 eV per atom above measured ones, but those of Pt's alloys with Cr or Fe (CrPt₃, FePt, FePt₃ and Fe₃Pt) lay about as far below.", "r²SCAN can give a metal moments that are too large, or that the real one lacks, and can choose the wrong order."], "values": {"formation_energy_eV_per_atom": -0.386, "energy_above_hull_meV_per_atom": 20, "cohesive_energy_eV_per_atom": 3.67, "band_gap_eV": 0.0, "states_at_fermi_level_per_eV_per_atom": 0.33, "unenhanced_sommerfeld_coefficient_mJ_per_K2_per_mol_of_atoms": 0.77, "density_g_per_cm3": 6.48, "volume_Å3_per_atom": 16.29, "magnetic_order": "antiferromagnetic", "kind_of_order_is_decided_in_this_method": true, "net_moment_μB_per_formula_unit": 0.0, "dimensions_of_bonding": 3, "is_polar": false, "nearest_neighbours_Å": {"Fe–Ga": 2.35, "Ga–Ga": 2.56, "Sc–Ga": 2.91}, "neighbours": {"Sc": "12 Ga (4 at 2.91, 6 at 2.94 and 2 at 2.96 Å)", "Fe1": "6 Ga (4 at 2.35 and 2 at 2.36 Å) [octahedron]", "Fe2": "8 Ga at 2.46 Å [cube]", "Ga1 and Ga3": "1 Fe at 2.35 to 2.36 Å, 4 Ga at 2.56 to 2.78 Å and 4 Sc at 2.94 to 2.96 Å", "Ga2": "8 Ga (4 at 2.78 and 4 at 2.87 Å) and 4 Sc at 2.94 Å [cuboctahedron]", "Ga4": "2 Fe at 2.46 Å, 7 Ga at 2.63 to 2.95 Å and 2 Sc at 2.91 Å"}, "shortest_distances_of_other_pairs_Å": {"Sc–Fe": 3.35}, "lowest_mixture_of_other_formulas": [{"formula": "ScFeGa5", "space_group": "P4/mmm", "share_of_atoms": 0.507, "formation_energy_eV_per_atom": -0.361, "structure_is_from": "the Materials Project"}, {"formula": "ScGa3", "space_group": "Pm-3m", "share_of_atoms": 0.367, "formation_energy_eV_per_atom": -0.513, "structure_is_from": "the Materials Project"}, {"formula": "ScFe6Ga6", "space_group": "Immm", "share_of_atoms": 0.126, "formation_energy_eV_per_atom": -0.275, "structure_is_from": "the Materials Project"}], "energy_above_that_mixture_meV_per_atom": 20}, "structure": {"cell": {"a": 5.883, "c": 10.828}, "sites": [["Sc", "4i", 0, 0.5, 0.1902], ["Fe", "1a", 0, 0, 0], ["Fe", "2e", 0, 0.5, 0.5], ["Ga", "2g", 0, 0, 0.218], ["Ga", "2h", 0.5, 0.5, 0.195], ["Ga", "4j", 0.2822, 0.2822, 0], ["Ga", "8r", 0.2507, 0.2507, 0.3784]], "relaxed_in": "r²SCAN", "before_relaxation": {"source": "a calculated one from the Alexandria database", "space_group": "P4/mmm", "cell": {"a": 5.9, "c": 10.914}, "sites": [["Sc", "4i", 0, 0.5, 0.194], ["Fe", "1a", 0, 0, 0], ["Fe", "2e", 0, 0.5, 0.5], ["Ga", "2g", 0, 0, 0.2149], ["Ga", "2h", 0.5, 0.5, 0.1975], ["Ga", "4j", 0.2797, 0.2797, 0], ["Ga", "8r", 0.2498, 0.2498, 0.3811]]}}, "notes_on_the_results": {"notes": ["The relaxed crystal is itself among the listed phases, one from Alexandria."]}, "run_times": {"relaxation_and_ground_state": ["The learned potential PET-OMat, first guess at the structure, which DFT may not use (23 atoms): 8 s on 4 vCPUs (Intel Xeon).", "r²SCAN single point, 6 runs: from 29 s (23 atoms, 100 k-points, light settings) to 4.2 min (46 atoms, 50 k-points, spin-polarised, light settings) on 4 vCPUs, summing to 12 min.", "r²SCAN single point, 11 runs (spin-polarised, light settings): from 8 s (23 atoms, 100 k-points) to 2.2 min (46 atoms, 54 k-points) on 16 vCPUs, summing to 8.0 min.", "r²SCAN single point (46 atoms, 144 k-points, spin-polarised): 5 s on one H100 GPU.", "r²SCAN relaxation (23 atoms, 100 k-points, spin-polarised, 5 steps): 5 s on one H100 GPU.", "r²SCAN relaxation (46 atoms, 50 k-points, spin-polarised, 4 steps): 2.2 min on 16 vCPUs (Intel Xeon).", "r²SCAN relaxation (23 atoms, 100 k-points, spin-polarised, 4 steps): 2.1 min on 4 vCPUs (Intel Xeon 6975P-C).", "r²SCAN single point with band energies (46 atoms, 144 k-points, bands at 76 k-points, spin-polarised): 9 s on one H100 GPU.", "Together these used 3.6 vCPU-hours and 19 s of an H100."]}}